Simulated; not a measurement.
{"formula": "Mg2Pd3Ag", "space_group": "Cmmm", "property": "orbital make-up of the electronic states", "method": {"name": "r²SCAN, with Löwdin's projections of the states", "program": "our DFT code", "known_error": "In our tests on 61 crystals, our DFT code and VASP agreed within 0.05 eV on a centre and 1 point on a share nine times in ten, but another choice of orbitals often changes a share by 10 to 60% of itself, and typically moves a centre by 0.1 eV, or by 0.3 for an early metal's d and 0.7 for a metal's p."}, "notes": ["Our DFT code projects the states on free atoms' orbitals, made orthogonal by Löwdin's method, and our own script averages over energy, so counts and shares are approximate.", "A shell's centre is the mean energy of the middle 80% of its filled states, over all its element's atoms, and its marks are the means around their 10% and 90% points. Its count includes its share of the bonds, so a formally empty shell has one too.", "Energies are from the Fermi level, and states are counted down to −12 eV. A shell may have gaps between its marks, so its centre is a mean and needn't be a level. Weight in a distant band can pull a mark far out, and the centre too.", "Densities of states are of both spins, and are converged to about 5%, except beside narrow peaks and in dips. Those at the Fermi level are averaged over about 0.1 eV, so beside a steep edge they take in its tail."], "caution": "Some of these results are doubtful; see the notes after them.", "values": {"filled_shells": {"Pd 4d": {"electrons_per_atom": 9.6, "centre_eV": -2.71, "lower_mark_eV": -4.5, "upper_mark_eV": -1.4}, "Ag 4d": {"electrons_per_atom": 9.8, "centre_eV": -4.67, "lower_mark_eV": -5.5, "upper_mark_eV": -2.3}}, "states_at_the_fermi_level_per_eV_per_atom": 0.24, "mean_states_per_eV_per_atom_in_ranges_from_the_fermi_level": {"−1.5 to 0 eV": 0.51, "−0.3 to 0 eV": 0.26, "0 to 0.3 eV": 0.22, "0 to 1.5 eV": 0.27}, "shares_at_the_fermi_level_percent": {"Pd 4d": 24, "Ag 4d": 3, "the rest": 72}, "states_at_the_fermi_level_per_eV_per_atom_of_its_element": {"Pd 4d": 0.11, "Ag 4d": 0.047}}, "structure": {"cell": {"a": 4.228, "b": 12.649, "c": 3.536}, "sites": [["Mg", "4i", 0, 0.3384, 0], ["Pd", "2c", 0.5, 0, 0.5], ["Pd", "4j", 0, 0.1712, 0.5], ["Ag", "2a", 0, 0, 0]], "relaxed_in": "r²SCAN", "starting_structure": "a calculated one from the Alexandria database"}, "ground_state": {"method": "r²SCAN", "program": "our DFT code", "energy_above_hull_meV_per_atom": 0, "magnetic_order": "none"}, "notes_on_the_results": {"notes": ["Within 1.5 eV of the Fermi level the density of states, per eV and atom and averaged over about 0.1 eV, is highest (1.49) at the lower end of that range. Within 1.5 eV of the Fermi level it is lowest (0.20) at +0.55 eV.", "The rest of the states lies in shells that aren't named, such as most elements' outer s, or in no orbital, as between the atoms. At the Fermi level it is so large that the named shells are a poor description. Most metals' empty p shells aren't projected on, so their neighbours' counts and shares take in part of that weight."]}, "run_times": {"this_property": ["Our DFT code, r²SCAN single point with density of states (6 atoms, 810 k-points, 4,864-point k-mesh for the density of states): 20 s on 16 vCPUs (AMD EPYC)."]}}